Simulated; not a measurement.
{"formula": "CuInGa4Se8", "space_group": "P-42m", "property": "band gap under pressure", "method": {"name": "r²SCAN+rVV10, from cells of slightly less and more volume with the shape and atoms relaxed, at 0 K", "program": "dft", "known_error": "In our tests of r²SCAN on nine mostly stiff crystals without moments, the gap's dE/d ln V was on average 1.0 eV from the measured one and its dE/dP 7 meV per GPa, though a soft crystal's error per GPa can be many times that."}, "notes": ["The remaining notes are on the crystal's structure and ground state.", "r²SCAN+rVV10 puts Cu's and Ag's filled d levels too high, so such a compound's gap is typically 0.6 to 1.1 eV too narrow, and can close."], "structure": {"cell": {"a": 5.459, "c": 11.344}, "sites": [["Cu", "1a", 0, 0, 0], ["In", "1b", 0.5, 0.5, 0.5], ["Ga", "4m", 0, 0.5, 0.2376], ["Se", "4n", 0.2212, 0.2212, 0.3729], ["Se", "4n", 0.2634, 0.2634, 0.8862]], "relaxed_in": "r²SCAN+rVV10", "starting_structure": "a calculated one, made by putting other elements into a structure from the Materials Project or the Crystallography Open Database and relaxing it with the learned potential PET-OMat"}, "values": {"gap_slope_with_pressure_meV_per_GPa": 70.1, "gap_slope_with_log_volume_eV": -3.29, "least_direct_gap_slope_with_log_volume_eV": -2.86, "hydrostatic_bulk_modulus_GPa": 46.9}, "ground_state": {"method": "r²SCAN+rVV10", "program": "dft", "energy_above_hull_meV_per_atom": 8, "band_gap_eV": 0.73, "magnetic_order": "none"}, "notes_on_the_results": {"notes": ["With 2% less and more volume (steps of 0.02 in ln V), and the shape and atoms relaxed, the pressure changes by +0.98 and −0.89 GPa, which is a bulk modulus of 46.9 GPa. Each 1% of volume changes a by 0.28% and c by 0.44%.", "The r²SCAN+rVV10 gap changes by +67 meV when squeezed and by −65 meV when stretched, so dE/d ln V is −3.29 eV and dE/dP is 70.1 meV per GPa.", "The least direct gap changes by +57 meV when squeezed and by −57 meV when stretched, so its dE/d ln V is −2.86 eV and its dE/dP is 60.9 meV per GPa."]}, "run_times": {"this_property": ["r²SCAN+rVV10 relaxation in a fixed cell, 5 runs (14 atoms, 128 k-points): from 13 s (1 step) to 30 s (4 steps) on 16 vCPUs (AMD EPYC), summing to 1.9 min.", "r²SCAN+rVV10 single point with band energies, 3 runs (14 atoms, 64 k-points, bands at 15 k-points): 15 to 20 s each on 4 vCPUs (AMD EPYC), summing to 50 s.", "Together these used 33 vCPU-minutes."]}}